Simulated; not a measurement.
{"formula": "NiV4S8", "space_group": "C2/m", "property": "electric field gradients and quadrupole couplings", "method": {"name": "r²SCAN", "program": "our DFT code", "known_error": "In our tests on 74 crystals, none a known magnet or with a U, 83 quadrupole couplings lay typically 10% from the measured ones, but small ones can be far off, and in four salts with nearly degenerate d orbitals Fe's Mössbauer splittings were mostly 1.6 to 3 times too large."}, "notes": ["The gradients are for atoms at rest. Vzz is the tensor's principal value of largest size. A coupling is the size of eQVzz/h, for the isotope's tabulated quadrupole moment Q (Stone, IAEA, INDC(NDS)-0833, 2021). A site's number counts its element's sites in the structure's order.", "The gradient at Ni is less sure than the known error says. In our repeats of gradients over 0.3 × 10²¹ V/m² that passed our other checks, our DFT code's and VASP's sizes differed by over a quarter at 17 of 48 sites of Ni and 12 of 44 of Ir, against 4% of all others.", "The remaining notes are on the crystal's structure and ground state.", "r²SCAN's large moments can open a gap in a chalcogenide or pnictide of Fe, Co or Ni that is really a metal, as FeSe is, though a real gap may also be over twice as wide.", "r²SCAN can choose the wrong magnetic order, or give one to a crystal that really has none."], "caution": "The crystal's structure or ground state is in some doubt; see the notes after the results.", "values": {"sites": {"Ni": {"Vzz_1e21_V_per_m2": 0.92, "asymmetry": 0.67, "isotope": "61Ni", "quadrupole_coupling_size_MHz": 3.62, "highest_NQR_line_MHz": 1.94}, "V1": {"Vzz_1e21_V_per_m2": 2.6, "asymmetry": 0.66, "Vzz_axis": "at 53° to its shortest bond (to S)", "isotope": "51V", "quadrupole_coupling_size_MHz": 3.27, "highest_NQR_line_MHz": 0.668}, "V2": {"Vzz_1e21_V_per_m2": -4.79, "asymmetry": 0.18, "isotope": "51V", "quadrupole_coupling_size_MHz": 6.03, "highest_NQR_line_MHz": 1.29}, "S1": {"Vzz_1e21_V_per_m2": 4.63, "asymmetry": 0.29, "isotope": "33S", "quadrupole_coupling_size_MHz": 7.77, "highest_NQR_line_MHz": 3.94}, "S2": {"Vzz_1e21_V_per_m2": -3.82, "asymmetry": 0.21, "isotope": "33S", "quadrupole_coupling_size_MHz": 6.41, "highest_NQR_line_MHz": 3.23}, "S3": {"Vzz_1e21_V_per_m2": 5.01, "asymmetry": 0.39, "isotope": "33S", "quadrupole_coupling_size_MHz": 8.41, "highest_NQR_line_MHz": 4.31}}}, "structure": {"cell": {"a": 11.195, "b": 6.789, "c": 7.993, "beta": 133.49}, "sites": [["Ni", "2a", 0, 0, 0], ["V", "4h", 0, 0.2805, 0.5], ["V", "4i", 0.2762, 0, 0.0391], ["S", "4i", 0.0136, 0, 0.318], ["S", "4i", 0.4415, 0, 0.6581], ["S", "8j", 0.2093, 0.2474, 0.1684]], "relaxed_in": "r²SCAN", "starting_structure": "a calculated one from the Materials Project"}, "ground_state": {"method": "r²SCAN", "program": "our DFT code", "energy_above_hull_meV_per_atom": 22, "magnetic_order": "antiferromagnetic"}, "notes_on_the_results": {"notes": ["By Löwdin's projections, V1's d orbitals hold 3.71 electrons, and dxy + dx²−y² − (dxz + dyz)/2 − dz² is +0.14, with z along the axis of Vzz; V2's d orbitals hold 3.69 electrons, and dxy + dx²−y² − (dxz + dyz)/2 − dz² is −0.30, with z along the axis of Vzz. These counts move charge from anions to cations, so they compare only between sites with like neighbours, and to about 0.03 electron. A positive imbalance makes Vzz more positive, but uneven p orbitals, which aren't counted, often outweigh it.", "The gradients are those of the magnetic state, whose order, uneven filling of the orbitals or slight distortion can give a site a gradient or an asymmetry that the structure's symmetry forbids. Where it makes a site's atoms differ, the largest is given. Vzz runs from −4.79 to −3.42 at V2, from +4.28 to +4.63 at S1, from −3.82 to −3.44 at S2 and from +3.47 to +5.01 at S3. An NQR line leaves out the hyperfine field of that order, which would split it.", "The remaining notes are on the crystal's structure and ground state.", "In its magnetic order, a distortion shifts atoms by up to 0.03 Å, which is averaged out in the structure that is given."]}, "run_times": {"this_property": ["Our DFT code, r²SCAN single point with electric field gradients (26 atoms, 243 k-points, spin-polarised): 2.3 min on 16 vCPUs (AMD EPYC).", "Our DFT code, r²SCAN single point (26 atoms, 243 k-points, spin-polarised): 2.6 min on 16 vCPUs (AMD EPYC).", "Together these used 78 vCPU-minutes."]}}